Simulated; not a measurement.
{"formula": "LaMnB4", "space_group": "Pbam", "property": "relaxed structure and formation energy", "method": {"name": "r²SCAN", "program": "dft", "known_error": "On magnetic metals in our tests, it missed measured formation enthalpies by 0.08 eV per atom and volumes by 2% on average. Its competing phases and elements may have used any of our builds. Put on one zero, their energies agreed within 0.13 meV per atom in nine of ten, but about one magnetic run in fifty ended in another state."}, "notes": ["A learned potential took the relaxation's first steps, and DFT finished it. No distortion of lower symmetry was looked for, except any that an order of spins or orbitals brings, so the crystal may be unstable against one.", "The hull is built from a list of measured and predicted phases of these elements, in the same method. Most of those were relaxed by a learned potential and then loosely by DFT, which in a few left the potential's cell as it was.", "In our tests the cohesive energies of 22 transition metals missed by 0.4 eV per atom on average, and a compound carries its elements' errors in proportion.", "The states at the Fermi level are averaged over about 0.1 eV.", "A label such as B1 counts that element's sites, in the structure's order.", "Our list of phases has no other structure of this formula, so none was compared.", "r²SCAN can give a metal moments that are too large, or that the real one lacks, and can choose the wrong order."], "caution": "Some of these results are doubtful; see the notes after them.", "values": {"formation_energy_eV_per_atom": -0.449, "energy_above_hull_meV_per_atom": 97, "cohesive_energy_eV_per_atom": 5.77, "band_gap_eV": 0.0, "states_at_fermi_level_per_eV_per_atom": 0.24, "unenhanced_sommerfeld_coefficient_mJ_per_K2_per_mol_of_atoms": 0.58, "density_g_per_cm3": 5.96, "volume_Å3_per_atom": 11.01, "magnetic_order": "antiferromagnetic", "kind_of_order_is_decided_in_this_method": true, "net_moment_μB_per_formula_unit": 0.0, "dimensions_of_bonding": 3, "is_polar": false, "nearest_neighbours_Å": {"B–B": 1.72, "Mn–B": 2.31, "La–B": 2.75}, "neighbours": {"La": "14 B at 2.75 to 2.86 Å, 4 Mn at 3.13 to 3.21 Å and 5 La (2 at 3.61, 2 at 3.86 and 1 at 3.94 Å)", "Mn": "10 B (2 at 2.31, 4 at 2.35 and 4 at 2.38 Å), 1 Mn at 2.58 Å and 4 La at 3.13 to 3.21 Å", "B1": "3 B (1 at 1.76, 1 at 1.81 and 1 at 2.04 Å, the nearest two 107° apart), 2 Mn at 2.35 Å and 4 La (2 at 2.80 and 2 at 2.86 Å)", "B2": "3 B (1 at 1.72, 1 at 1.76 and 1 at 1.77 Å), 4 Mn at 2.38 Å and 2 La at 2.75 Å", "B3": "3 B (1 at 1.77, 1 at 1.82 and 1 at 1.94 Å), 2 Mn at 2.35 Å and 4 La (2 at 2.83 and 2 at 2.86 Å)", "B4": "3 B (1 at 1.81, 1 at 1.82 and 1 at 2.04 Å), 2 Mn at 2.31 Å and 4 La (2 at 2.82 and 2 at 2.85 Å)"}, "lowest_mixture_of_other_formulas": [{"formula": "LaB4", "space_group": "P4/mbm", "share_of_atoms": 0.625, "formation_energy_eV_per_atom": -0.623, "structure_is_from": "the Materials Project"}, {"formula": "MnB", "space_group": "Pnma", "share_of_atoms": 0.333, "formation_energy_eV_per_atom": -0.468, "structure_is_from": "the Materials Project"}, {"formula": "La", "share_of_atoms": 0.042}], "energy_above_that_mixture_meV_per_atom": 97}, "structure": {"cell": {"a": 6.136, "b": 11.931, "c": 3.61}, "sites": [["La", "4g", 0.1246, 0.152, 0], ["Mn", "4g", 0.1307, 0.4153, 0], ["B", "4h", 0.0196, 0.685, 0.5], ["B", "4h", 0.1103, 0.5448, 0.5], ["B", "4h", 0.1443, 0.9667, 0.5], ["B", "4h", 0.224, 0.8194, 0.5]], "relaxed_in": "r²SCAN", "before_relaxation": {"source": "a guess, made by putting other elements into another crystal's structure, and relaxing or resizing it with learned potentials", "space_group": "Pbam", "cell": {"a": 6.155, "b": 11.926, "c": 3.609}, "sites": [["La", "4g", 0.1229, 0.1515, 0], ["Mn", "4g", 0.1277, 0.4154, 0], ["B", "4h", 0.0234, 0.6856, 0.5], ["B", "4h", 0.1106, 0.5446, 0.5], ["B", "4h", 0.1453, 0.9671, 0.5], ["B", "4h", 0.2264, 0.8196, 0.5]]}}, "notes_on_the_results": {"notes": ["The formation energy is relative to double hcp La, antiferromagnetic δ-Mn (lower in r²SCAN than its usual form) and α-rhombohedral B.", "The relaxed crystal is itself among the listed phases, one built by analogy with a form of CeMnB₄.", "In its magnetic order, a distortion strains the crystal by up to 0.3% and shifts atoms by up to 0.02 Å, which is averaged out in the structure that is given."]}, "run_times": {"relaxation_and_ground_state": ["The learned potential PET-OMat, first guess at the structure, which DFT may not use (24 atoms): 8 s on 4 vCPUs (Intel Xeon).", "r²SCAN single point, 2 runs (24 atoms): 17 s (112 k-points, light settings) and 41 s (32 k-points, spin-polarised) on 4 vCPUs (Intel Xeon).", "r²SCAN single point, 24 runs (spin-polarised): from 7 s (24 atoms, 112 k-points, light settings) to 2.7 min (48 atoms, 192 k-points) on 16 vCPUs, summing to 8.8 min.", "r²SCAN relaxation, 4 runs (6 steps): from 9 s (24 atoms, 162 k-points) to 1.9 min (24 atoms, 162 k-points, spin-polarised) on 16 vCPUs, summing to 4.2 min.", "r²SCAN single point with band energies (48 atoms, 192 k-points, bands at 148 k-points, spin-polarised): 2.0 min on 16 vCPUs (AMD EPYC).", "Together these used 4.1 vCPU-hours."]}}